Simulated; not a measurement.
{"formula": "AgRhF6", "space_group": "P2_1/c", "property": "a calculation that gave no result", "of": {"calculation": "a fit to the energies of spin orders", "settings": {"transition": "Curie"}}, "method": {"name": "a fit to the energies of spin orders, for the crystal as relaxed in r²SCAN", "program": "The DFT code for the ground state"}, "notes": ["The remaining notes are on the crystal's structure and ground state.", "r²SCAN can choose the wrong magnetic order, or give one to a crystal that really has none."], "caution": "Some of these results are doubtful; see the notes after them.", "structure": {"cell": {"a": 4.96, "b": 5.581, "c": 9.525, "beta": 122.36}, "sites": [["Ag", "2a", 0, 0, 0], ["Rh", "2d", 0.5, 0, 0.5], ["F", "4e", 0.1107, 0.1604, 0.4298], ["F", "4e", 0.274, 0.6981, 0.4236], ["F", "4e", 0.4373, 0.0515, 0.2895]], "relaxed_in": "r²SCAN", "starting_structure": "a calculated one from the Alexandria database"}, "ground_state": {"method": "r²SCAN", "program": "dft", "energy_above_hull_meV_per_atom": 0, "magnetic_order": "ferromagnetic"}, "notes_on_the_results": {"notes": ["Those differ slightly, which adds to the error of any difference between the runs, and can by itself fail a check.", "The calculation in r²SCAN gave no ordering temperature. The couplings were to be fitted to the energies of collinear orders. 13 runs were made, in cells of up to 32 atoms, of which 5 are left out, for moments that changed their sizes or directions. The k-meshes have 45 to 90 points. That leaves too few to fix the couplings, so there are no values. Spins that turn over or change size with their order don't follow a Heisenberg model.", "The remaining notes are on the crystal's structure and ground state.", "Without a U, the gap in r²SCAN of a compound with moments on an open d shell can be several times too narrow.", "The ground state leaves out spin–orbit coupling, which is strong on Rh, and can change or remove the moments, and with them the order and any gap."]}, "run_times": {"this_calculation": ["r²SCAN single point, 15 runs (spin-polarised): from 9 s (16 atoms, 90 k-points) to 36 s (32 atoms, 48 k-points) on 16 vCPUs (AMD EPYC), summing to 4.5 min.", "r²SCAN single point (32 atoms, 48 k-points, spin-polarised): 46 s on 16 vCPUs (AMD EPYC).", "Together these used 84 vCPU-minutes."]}}